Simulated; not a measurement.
{"formula": "Ra2Cu2VF12", "space_group": "P-1", "property": "effective masses", "method": {"name": "r²SCAN+U without spin–orbit coupling or phonons, as the bare bands' conductivity masses, averaged over each edge's carriers at 300 K", "program": "The DFT code and BoltzTraP2 26.3.1"}, "notes": ["A carrier's mass is the harmonic mean over directions.", "The distance to the next band is the least at one k-point, among the states within 0.1 eV of the edge.", "The moments are held in their order, which a real crystal may have lost at 300 K. Another order, even of nearly the same energy, can halve or double a heavy mass.", "Values are capped at 50 mₑ. A heavier mass is only rough, and the interpolation's noise can make it far too light.", "These masses can depend strongly on the U, and with the same U two codes differed by a quarter in one of our tests. Real carriers in such a crystal may hop as small polarons, which are left out.", "The remaining notes are on the crystal's structure and ground state.", "Nearly all the compounds of Ra from which the hull is built are copies of like elements' compounds, so a missing competing phase is likelier than usual.", "r²SCAN+U can choose the wrong magnetic order, or give one to a crystal that really has none."], "caution": "Some of these results are doubtful; see the notes after them.", "values": {"electron_mass_mₑ": "over 50", "electron_masses_by_direction_mₑ": {"at 22° from [11−1]": "over 50", "along [1−11]": "over 50", "at 3° from [1−1−1]": "over 50"}, "electron_density_of_states_mass_mₑ": 28, "effective_density_of_conduction_states_at_300_K_per_cm3": 3.7e+21, "distance_to_the_next_conduction_band_of_its_spin_eV": 0.06, "hole_mass_mₑ": 32, "hole_masses_by_direction_mₑ": {"at 14° from a": 16, "at 12° from [01−1]": 33, "at 3° from [1−1−1]": "over 50"}, "hole_density_of_states_mass_mₑ": 19, "effective_density_of_valence_states_at_300_K_per_cm3": 2e+21, "distance_to_the_next_valence_band_of_its_spin_eV": 0.03}, "structure": {"cell": {"a": 5.359, "b": 7.202, "c": 7.44, "alpha": 65.14, "beta": 69.91, "gamma": 71.41}, "sites": [["Ra", "2i", 0.2203, 0.2901, 0.2849], ["Cu", "2i", 0.4508, 0.7151, 0.33], ["V", "1a", 0, 0, 0], ["F", "2i", 0.0387, 0.7442, 0.9959], ["F", "2i", 0.0995, 0.8816, 0.2521], ["F", "2i", 0.2367, 0.4503, 0.5617], ["F", "2i", 0.3248, 0.846, 0.5269], ["F", "2i", 0.3617, 1.0043, 0.8613], ["F", "2i", 0.4581, 0.4116, 0.8629]], "relaxed_in": "r²SCAN+U (U = 1 eV on V)", "starting_structure": "a guess, made by putting other elements into another crystal's structure, with its cell estimated from like compounds, by learned potentials and a fit to DFT's volumes"}, "ground_state": {"method": "r²SCAN+U", "program": "dft", "energy_above_hull_meV_per_atom": 2, "magnetic_order": "antiferromagnetic", "kind_of_order_is_decided_in_this_method": false}, "notes_on_the_results": {"notes": ["Electrons: 830 mₑ at 22° from [11−1], 1300 along [1−11] and 88000 at 3° from [1−1−1], with a harmonic mean of 1500. Their density-of-states mass, with all bands and valleys, is 27.8 mₑ. At the edge's own wavevector, the next band of its spin lies 0.07 eV higher. Among the states within 0.1 eV of the edge, that vertical distance falls to about 0.06 eV.", "Holes: 15.6 mₑ at 14° from a, 33.1 at 12° from [01−1] and 93000 at 3° from [1−1−1], with a harmonic mean of 31.9. Their density-of-states mass, with all bands and valleys, is 18.7 mₑ. At the edge's own wavevector, the next band of its spin lies 0.10 eV lower. Among the states within 0.1 eV of the edge, that vertical distance falls to about 0.03 eV.", "The gap of these bands, 0.94 eV, is well under HSE06's, 3.25, but HSE06 can overstate the gaps of such compounds, so either may be the nearer.", "The magnetic cell is twice as large as the crystal's primitive cell. That folds the bands, so the next band can be the same one, brought from another wavevector.", "The remaining notes are on the crystal's structure and ground state.", "The magnetic order is undecided, since the lowest states are too close to rank with confidence.", "The crystal has moments on Cu, which has no U, and in our tests on such compounds the gap in r²SCAN+U was typically a third of HSE06's."], "on_the_method": {"known_error": "We have no test on magnets or on bands as narrow as its electrons' and holes', whose masses depend strongly on the functional and the U, and whose real carriers often hop as small polarons."}}, "run_times": {"this_property": ["r²SCAN+U single point with band energies, 5 runs (34 atoms, 96 k-points, spin-polarised): from 1.9 min (bands at 1 k-point) to 6.2 min (bands at 320 k-points) on 16 vCPUs, summing to 24 min.", "BoltzTraP2, band interpolation and Boltzmann transport (34 atoms, 8 bands, 153 irreducible k-points): 4 s on 4 vCPUs (AMD EPYC).", "Together these used 6.5 vCPU-hours."]}}